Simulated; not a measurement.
{"property": "capture of carriers at a defect's level", "host": "monoclinic HfO₂", "formula": "HfO2", "space_group": "P2_1/c", "defect": "C on a site of O next to La on a site of Hf", "symbol": "C_O–La_Hf", "level": "(+3/+2)", "lies_on": "site 2 of O's 2 kinds (3 Hf at a mean 2.08 Å in the crystal)", "series": ["Capture at the levels of C_O–La_Hf in monoclinic HfO₂", "Capture at the (+3/+2) level of C_O in monoclinic HfO₂, alone and with a neighbouring defect", "Capture at the (+3/+2) level of La_Hf in monoclinic HfO₂, alone and with a neighbouring defect"], "method": "Every value is calculated by DFT, and not measured, in our plane-wave PAW DFT code. Each is under its method's name: the screened hybrid HSE06; DD-r²SCAN, which is r²SCAN with a share of 1/ε∞ = 0.22 of unscreened exact exchange; the middle-range hybrid HISS; or plain r²SCAN, whose gap is too narrow. The cell has 144 sites, on r²SCAN's lattice, with one mean-value k-point and smooth cutoffs centred on 510 eV (HSE06 and HISS) and 540 eV (DD-r²SCAN and r²SCAN). Each charge's start came from a search of many sites, shapes and spins in r²SCAN and HSE06, on an earlier build. HSE06 relaxed those starts. To find two states that a downhill path joins, one charge's structure is then given the other charge and relaxed. Each method relaxed both states at those spins, and followed each along the line through the minima, with closed shells kept unpolarised. Lower electronic states were searched for at both minima's structures, and not at the other points. The points take a looser SCF tolerance than the default, which moved a test's energy by under 0.2 meV. Where the carrier leaves its orbital on the defect, the difference of the two curves is extended as a straight line. Levels have Kumagai and Oba's correction (Phys. Rev. B 89, 195205), and count from that method's own band edges. The ions beyond the cell are added, as a second vibration that a point charge displaces, to the relaxation energies, Huang–Rhys factors, light, barriers and cross-sections. Cross-sections follow Alkauskas, Yan and Van de Walle (Phys. Rev. B 90, 075202), on each method's anharmonic curves. All take HSE06's electron–phonon coupling with the bands within 26 meV of the edge, uncorrected for the cell's charge, and a point charge's Sommerfeld factor at HSE06's harmonic mean mass. That analysis is by our own code. There is no spin–orbit coupling, dispersion term, vibrational entropy or narrowing of the gap by vibrations.", "lab_check": {"result": "This kind missed most of the marks that were set before it was compared with measurements. Only its levels passed. The figures are HSE06's, mostly for Si, Ge and GaN, and no gate oxide or silicon nitride was checked.", "levels": "Passed in HSE06 and DD-r²SCAN, and missed in the other two. 55 of 57 were found, and missed by 0.13 eV on average (10% of the gap), and by up to 0.67. DD-r²SCAN's missed by 0.13, HISS's by 0.18 and r²SCAN's by 0.28. Differences within a host missed by 0.14 eV, which is 90% of their mean size, though those over 0.2 eV had the right sign in 93% of pairs. The only three in oxides (Ga₂O₃ and ZnO) were all about 0.4 eV too shallow (34 to 71% of their depth). HSE06's gaps of GaN and AlN are 8% too narrow, and the other hybrids' 5 to 16% too wide. Oxides' gaps may be further off.", "relaxation_energies": "Missed. 20 were too large by 0.17 eV on average (53% of the measured mean), as an offset and not a factor, and the other hybrids' were larger still. In GaN about 0.07 eV of that comes from how the measured ones are defined. Changes within a host were good to 28%, and those over 0.1 eV had the right sign in 96% of pairs. Ten phonon energies were 37% too low, largely as they leave out the ions beyond the cell.", "light": "Missed. All 16 energies were too low, by 0.45 eV on average (17%; DD-r²SCAN's missed by 12% and HISS's by 11%) and by up to 1.3 in ZnO, though changes over 0.2 eV within a host all had the right sign. Ten widths in GaN were within 11% on average, but their order was unreliable.", "cross_sections": "Missed badly. 30 of 44 got a value. The 16 that release under three times their relaxation energy were off by a median factor of 10, and by up to 10⁵. The other 14 were off by a median factor of about 6,000, and by up to 10¹⁰ or more, nearly all too low, as were all 7 at attractive centres.", "barriers": "Missed. The cross-sections' own had a value for only 11, which missed by 0.02 eV on average, or as much as their size. Of the 16 classical barriers on the curves, 8 were under 0.1 eV, and the rest were 0.12 to 2.3 eV. So a high barrier or a small cross-section here doesn't show that the real capture is slow."}, "known_error": "A random sample, of 69 levels of 25 defects, was repeated in HSE06 in a cell about twice as large, at one k-point. In gaps over 2 eV the levels moved by 0.3% of the gap on average, the relaxation energies by 1.5% of their mean and the barriers by 5% of theirs. In narrower gaps those were 1.3%, 7% and 27%, the last mostly in a few cases. Cross-sections typically moved under twofold, but at worst by over 10⁵ (in Ge). By the later, fuller set of those repeats, about one in nine distances between the minima, and one in seven Huang–Rhys factors, moved by 10% or more. Searching 26 crossings in all coordinates changed their barriers by about 20% of their mean, and lowered 5 by over 0.1 eV. In a small cell, VASP's HSE06 repeated 172 sums of the two relaxation energies to 0.3% of their mean in the wider gaps, and to 0.5% in the narrower. In one more it ended in another electronic state, and was 55% higher. A barrier that rests on an extended curve is rough. Searching 61 defects again, with three times the random moves, found a lower state at 7 of their 183 stable charges (4%).", "definitions": "Q is the mass-weighted distance along the straight line from the higher charge's minimum (x = 0) to the lower's (x = 1). A charge's relaxation energy is its energy at the other's structure above its own minimum. Its phonon energy is from the cell's curvature along Q about that minimum, and its Huang–Rhys factor counts the phonons in its relaxation. A barrier on the curves is the least classical energy at which the two states meet, with the carrier at its band's edge. Tunnelling or a crossing off the line can make a real activation energy far lower, and a repulsive centre's field adds to it. Marcus's is (released − λ)²/4λ, for the mean relaxation energy λ, where the two are within twofold. A capture is inverted if it releases more than the final charge's relaxation energy. Light's energies are vertical ones, between the level and that band's edge. They're given where they lie in the gap and both charges keep the carrier on the defect, and don't show that it glows. A width is at half height, for a Gaussian. It takes one vibration along the line for all those in the cell, and so is narrower than they would give wherever soft and stiff ones both take part. A cross-section is for direct capture by many phonons alone, into one final structure, and is the coefficient over √(3kT/m), with the density-of-states mass. It leaves out capture through excited or hydrogen-like states, other vibrations, Auger capture and light, so a real one can be far larger. The carrier is taken to be in its band, though many oxides trap holes by themselves. A host's atom between the sites, with an empty site beside it, has sometimes just swung aside by about 1 Å, with its bonds whole. A small v is a vacancy.", "notes_with_values_in_HSE06_unless_they_name_another_method": ["In this host HSE06 traps a hole with no defect, about 0.11 eV from its band's edge. So a defect binds one only by as much as its level is deeper than that.", "Some of these results are doubtful; see the notes after them."], "band_gap_eV": {"HSE06": 5.72, "DD-r²SCAN": 6.58, "HISS": 6.58, "r²SCAN": 4.59}, "level_above_valence_band_eV": {"HSE06": 3.05, "DD-r²SCAN": 3.39, "HISS": 3.57, "r²SCAN": 2.19}, "distance_between_the_minima_u½Å": {"HSE06": 2.7, "DD-r²SCAN": 2.67, "HISS": 2.68, "r²SCAN": 2.63}, "longest_move_of_an_atom_Å": {"HSE06": 0.2, "DD-r²SCAN": 0.19, "HISS": 0.2, "r²SCAN": 0.18}, "part_of_each_relaxation_energy_from_ions_beyond_the_cell_eV": 0.28, "states": [{"charge": 3, "net_spin_μB": 0, "structure_in_HSE06": "One C lies between the sites, with 2 O at 1.29 to 1.31 Å and 2 Hf at 2.39 to 2.65 Å. One La lies on a 7-fold site of Hf, with 7 O at 2.21 to 2.91 Å. A 3-fold site of O is empty, 2.12 Å from the C and 1.85 Å from the La. Those two atoms are 3.39 Å apart.", "relaxation_energy_eV": {"HSE06": 1.52, "DD-r²SCAN": 1.58, "HISS": 1.64, "r²SCAN": 1.42}, "phonon_energy_meV": {"HSE06": 36, "DD-r²SCAN": 38, "HISS": 38, "r²SCAN": 37}, "Huang_Rhys_factor": {"HSE06": 37.0, "DD-r²SCAN": 37.0, "HISS": 39.0, "r²SCAN": 34.0}}, {"charge": 2, "net_spin_μB": 1, "structure_in_HSE06": "One C lies between the sites, with 2 O at 1.39 to 1.42 Å and 2 Hf at 2.37 to 2.46 Å. One La lies on a 7-fold site of Hf, with 7 O at 2.23 to 2.89 Å. A 3-fold site of O is empty, 2.05 Å from the C and 1.81 Å from the La. Those two atoms are 3.21 Å apart.", "relaxation_energy_eV": {"HSE06": 1.31, "DD-r²SCAN": 1.39, "HISS": 1.44, "r²SCAN": 1.24}, "phonon_energy_meV": {"HSE06": 37, "DD-r²SCAN": 39, "HISS": 39, "r²SCAN": 37}, "Huang_Rhys_factor": {"HSE06": 31.0, "DD-r²SCAN": 32.0, "HISS": 33.0, "r²SCAN": 30.0}}], "electron_capture": {"reaction": "C_O–La_Hf(+3) + e⁻ → C_O–La_Hf(+2)", "centre": "attractive", "energy_released_eV": {"HSE06": 2.67, "DD-r²SCAN": 3.19, "HISS": 3.01, "r²SCAN": 2.4}, "barrier_rests_on_an_extended_curve_in": "HSE06, DD-r²SCAN, HISS and r²SCAN", "barrier_on_the_curves_eV": {"DD-r²SCAN": "0.7 to 1.1, by where the extension begins"}, "Marcus's_barrier_eV": {"HSE06": 0.28, "DD-r²SCAN": 0.49, "HISS": 0.35, "r²SCAN": 0.21}, "emitted_light_eV": {"HSE06": 1.37, "DD-r²SCAN": 1.8, "HISS": 1.56, "r²SCAN": 1.15}, "its_width_at_0_K_eV": {"HSE06": 0.52, "DD-r²SCAN": 0.55, "HISS": 0.56, "r²SCAN": 0.51}, "absorbed_light_that_frees_the_carrier_eV": {"HSE06": 4.19, "DD-r²SCAN": 4.77, "HISS": 4.65, "r²SCAN": 3.82}, "doubts_on_the_cross_section": "With the coupling at C_O–La_Hf(+3) instead, HSE06 gives 3.4e-20 cm². An attractive centre often captures much faster through its hydrogen-like states.", "direct_multiphonon_cross_section_at_300_K_cm²": {"HSE06": 1.2e-21, "HISS": 2e-22, "r²SCAN": 2.5e-20}, "its_range_among_the_hybrids_in_decades": 0.8, "in_HSE06": {"coupling_eV_per_u½Å": 0.0006, "coupling_taken_at": "C_O–La_Hf(+2)", "Sommerfeld_factor_at_300_K": 31.0, "coefficient_at_300_K_cm³_per_s": 1.1e-14, "cross_section_cm²": {"150 K": 5.7e-22, "450 K": 4.1e-21}, "its_activation_energy_near_300_K_eV": 0.06}}, "hole_capture": {"reaction": "C_O–La_Hf(+2) + h⁺ → C_O–La_Hf(+3)", "centre": "repulsive", "energy_released_eV": {"HSE06": 3.05, "DD-r²SCAN": 3.39, "HISS": 3.57, "r²SCAN": 2.19}, "Marcus's_barrier_eV": {"HSE06": 0.47, "DD-r²SCAN": 0.61, "HISS": 0.67, "r²SCAN": 0.14}, "emitted_light_eV": {"HSE06": 1.53, "DD-r²SCAN": 1.81, "HISS": 1.93, "r²SCAN": 0.77}, "its_width_at_0_K_eV": {"HSE06": 0.63, "DD-r²SCAN": 0.65, "HISS": 0.66, "r²SCAN": 0.6}, "absorbed_light_that_frees_the_carrier_eV": {"HSE06": 4.35, "DD-r²SCAN": 4.78, "HISS": 5.01, "r²SCAN": 3.43}, "no_cross_section": "No usable electron–phonon coupling was obtained."}, "agreement_between_methods": {"the_level_lies": {"in the gap's upper half": "HSE06, DD-r²SCAN and HISS", "in the gap's lower half": "r²SCAN"}, "the_lower_barrier_on_the_curves_is": {"the hole's": "HSE06, HISS and r²SCAN"}, "the_electron's_capture_is": {"inverted": "HSE06, DD-r²SCAN, HISS and r²SCAN"}, "the_hole's_capture_is": {"inverted": "HSE06, DD-r²SCAN, HISS and r²SCAN"}, "range_of_λ_among_the_hybrids_as_percent_of_its_mean": 9}, "atoms_in_HSE06": {"orbital_that_takes_the_carrier": "By Löwdin's projections at x = 0.5 and one k-point, which can make like atoms differ, it has 50% on C1 (mostly p), 12% on O1 (mostly p), 8% on O2 (mostly p) and 5% on Hf1 (mostly d), and 1% on the half of the atoms that is furthest from the defect.", "bonds_and_near_distances_that_change_most_Å_from_+3_to_+2": ["Hf5–O1 2.635 → 2.392", "Hf3–C1 2.645 → 2.462", "O1–La1 3.341 → 3.471", "Hf4–O2 2.389 → 2.266", "Hf3–O1 2.361 → 2.255", "O1–C1 1.287 → 1.390"], "columns": "atom | place at x = 0, in Å from the defect's middle | move to x = 1, in Å | moments at x = 0 and 1, in μB | Bader charges likewise", "nearest_atoms": ["C1 | -0.40 -1.49 -0.89 | 0.11 0.09 0.03 | 0.00 0.49 | 1.19 0.50", "La1 | 0.98 1.20 0.62 | -0.02 -0.04 -0.02 | 0.00 0.03 | 2.19 2.18", "O1 | -0.21 -0.67 -1.87 | -0.02 -0.03 -0.20 | 0.00 0.12 | -1.35 -1.32", "O2 | 0.18 -2.64 -1.14 | -0.04 -0.07 -0.02 | 0.00 0.10 | -1.34 -1.30", "O3 | -0.12 3.00 1.29 | 0.01 -0.01 0.00 | 0.00 0.00 | -1.34 -1.35", "Hf1 | -1.82 -1.40 1.02 | 0.03 0.00 -0.05 | 0.00 0.04 | 2.71 2.70", "O4 | -0.78 -0.25 2.42 | 0.01 -0.01 0.00 | 0.00 0.00 | -1.40 -1.40", "O5 | 1.96 -0.27 2.06 | 0.01 -0.01 0.00 | 0.00 0.00 | -1.39 -1.39", "O6 | -2.68 -0.13 -0.57 | -0.03 -0.01 -0.03 | 0.00 0.01 | -1.42 -1.42", "O7 | 0.29 1.92 -1.53 | 0.00 0.00 0.00 | 0.00 0.00 | -1.35 -1.35", "Hf2 | -1.50 1.17 -1.78 | 0.01 -0.05 -0.02 | 0.00 0.01 | 2.70 2.71", "O8 | 2.29 2.45 2.25 | 0.00 -0.01 0.00 | 0.00 0.00 | -1.39 -1.40", "O9 | 2.37 -0.31 -0.71 | 0.06 0.03 0.00 | 0.00 0.02 | -1.39 -1.39", "O10 | 2.71 2.51 -0.51 | 0.00 0.00 0.00 | 0.00 0.00 | -1.40 -1.40", "Hf3 | 1.90 -1.67 -2.18 | -0.09 0.03 0.06 | 0.00 0.06 | 2.73 2.73", "Hf4 | -1.44 -4.32 -1.66 | 0.03 0.03 0.01 | 0.00 0.02 | 2.76 2.76", "Hf5 | -0.92 -1.30 -4.33 | 0.01 0.01 0.05 | 0.00 0.01 | 2.77 2.77"]}, "curves_in_HSE06": {"columns": "x | Q in u½Å | the cell's energy in eV above its own minimum, of C_O–La_Hf(+3) | of C_O–La_Hf(+2). Brackets mark a point that the curve leaves out, as one charge's electrons are changing their state there or before it, and a dash one that wasn't obtained.", "points": ["-1.62 | -4.37 | 2.586 | –", "-1.16 | -3.12 | 1.381 | –", "-0.73 | -1.98 | 0.583 | (2.442)", "-0.34 | -0.92 | 0.131 | 1.655", "0.00 | 0.00 | 0.000 | 1.025", "0.25 | 0.68 | 0.074 | 0.611", "0.50 | 1.35 | 0.302 | 0.284", "0.75 | 2.03 | 0.689 | 0.074", "1.00 | 2.70 | 1.235 | 0.000", "1.35 | 3.64 | 2.249 | 0.151", "1.69 | 4.56 | 3.510 | 0.607", "2.04 | 5.51 | 4.997 | 1.404", "2.41 | 6.50 | (6.553) | 2.603"]}, "host_crystal": {"primitive_cell_Å": ["5.1136 0.0000 -0.0068", "0.0000 5.1816 0.0000", "-0.8647 0.0000 5.2237"], "supercell_matrix": [[-1, 2, -1], [1, 2, 1], [2, -1, -1]], "nearest_image_Å": 12.4, "means_over_directions_in_r²SCAN": {"optical_permittivity": 4.55, "static_permittivity": 17.6, "mean_longitudinal_optical_phonon_meV": 83}, "masses_of_one_band_and_valley_in_HSE06": {"electron": {"density_of_states": 1.6, "harmonic_mean": 1.3}, "hole": {"density_of_states": 3.1, "harmonic_mean": 2.7}}}, "notes_on_the_results": {"notes_with_values_in_HSE06_unless_they_name_another_method": ["In C_O–La_Hf(+3), C has left its site.", "In C_O–La_Hf(+2), C has left its site."]}, "run_times": ["HSE06 relaxation and search for lower electronic states in our DFT code, 3 runs (144 atoms): 32 to 48 s each on one H100.", "HSE06 in our DFT code: both charges' relaxations, the points of both curves, and the searches for lower electronic states (144 atoms): 251 s on one H100.", "HSE06 relaxation of the perfect supercell, and band edges in the primitive cell, in our DFT code (144 atoms): 19 s on one H200.", "HSE06 electron–phonon couplings with the band edges in our DFT code (144 atoms): 152 s on one H100.", "DD-r²SCAN in our DFT code: both charges' relaxations, the points of both curves, and the searches for lower electronic states (144 atoms): 272 s on one H100.", "DD-r²SCAN relaxation of the perfect supercell, and band edges in the primitive cell, in our DFT code (144 atoms): 17 s on one H200.", "HISS in our DFT code: both charges' relaxations, the points of both curves, and the searches for lower electronic states (144 atoms): 295 s on one H100.", "HISS relaxation of the perfect supercell, and band edges in the primitive cell, in our DFT code (144 atoms): 49 s on one H200.", "r²SCAN in our DFT code: both charges' relaxations, the points of both curves, and the searches for lower electronic states (144 atoms): 1,698 s on 32 vCPUs (AMD EPYC 9755).", "r²SCAN relaxation of the perfect supercell, and band edges in the primitive cell, in our DFT code (144 atoms): 20 s on 32 vCPUs (AMD EPYC)."]}